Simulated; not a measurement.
{"property": "XPS core-level shifts at a defect", "host": "crystalline InGaZnO₄, with Ga and Zn ordered in rows", "formula": "InGaZnO4", "space_group": "P2/m", "defect": "In on a site of Zn", "symbol": "In_Zn(+1)", "charge": 1, "series": ["Core-level shifts of the host's atoms around native defects in crystalline InGaZnO₄, with Ga and Zn ordered in rows"], "method": "Every value is calculated by DFT, and not measured, in the plane-wave PAW program VASP 6.6.1. The cell has 168 sites, on a lattice from r²SCAN in our DFT code, with one mean-value k-point, a cutoff of 410 eV, a finer grid for the density than usual and the PAW files Ga_d_GW, In_d, O and Zn. The start is the lowest state of this charge in an earlier search of many sites, shapes and spins, in r²SCAN and HSE06. Its relaxation is in the meta-GGA r²SCAN, as a closed shell. That state's bonds, charges and core levels are used to choose at most three atoms, within 5.5 Å of the defect. On that structure, r²SCAN, the screened hybrid HSE06 and the GGA PBEsol give each one's binding energy as the difference of two total energies (ΔSCF), without and with a whole core hole. Its electron leaves the cell, the valence electrons relax, and the atoms and the other core electrons are held. The hole has no spin, and there is no spin–orbit coupling. Such an energy holds a constant of the PAW file, so only its shift is given, from a reference in the same supercell. Our own code aligns each cell with the perfect one by its far atoms' core levels, and takes out the potential of a charged defect's images, as Kumagai and Oba's point charges (Phys. Rev. B 89, 195205) in the crystal's calculated static permittivity. Bader charges are from critic2, with the smooth valence density summed in the whole density's basins, so they can differ from all-electron ones. The warm-ups start from neutral atoms' density, which in a charged cell draws a harmless warning from VASP's mixer (BRMIX).", "definitions": "A positive shift is to a higher binding energy. It's that between two peaks of one sample, with one Fermi level, in the limit of few defects. A defect that moves the Fermi level also moves all the peaks together, which isn't counted. A charged defect's own potential is counted, with no screening by free carriers or by a nearby defect of the other sign. The initial-state part is from the Kohn–Sham core level in the ground state, and the screening part is the rest, which is negative where the electrons screen the hole better than at the reference. The final state is the one that an SCF with a closed shell reached, and there are no satellites, widths or intensities. Few atoms lie beside a dilute defect, so a shift doesn't show that its peak could be seen. A small v is a vacancy.", "lab_check": "This method missed its lab check, whose mark was a mean miss of 25%. On 36 shifts of a host's atom with one or two known bonds changed, r²SCAN's mean miss was 0.63 eV, or 56% of the measured shifts' mean size (59% in HSE06 and 52% in PBEsol). Of the 34 that were measured at 0.3 eV or more, it gave 33 the right sign and 1 almost no shift, but it gave the smaller shift of Si–H in silicon the wrong sign. All are lines of O, C, Si, Ge or As, so no metal's line was checked, and none was measured at a lone defect in a bulk crystal. They are of the same bond at a surface, at an interface or in a film, where its strain, screening and charge differ. Our shift was too large in 13 of the 14 where our defect was charged (mostly O–H), and too small in 15 of the 22 where it was neutral. On 6 shifts between two forms of a guest, mostly in heavily doped or implanted samples, r²SCAN's mean miss was 2.55 eV (89%), with every sign right. Most of that miss is from two shifts in SiO₂ between forms of opposite charge, which it made about 2.5 times too large.", "known_error": "In our tests in r²SCAN, a cell about twice as large moved 35 shifts at 16 charged defects by a mean 0.02 eV (1.5% of their mean size) and at most 0.08, and 12 shifts at 6 neutral ones by a mean 0.04 eV (6%) and at most 0.15, at a deep defect in silicon. A cutoff of 600 eV with harder PAW files for the light elements moved 20 shifts by a mean 0.01 eV (0.7%). Like atoms' core levels in the perfect cells differ by up to 0.04 eV, and mostly by under 0.01, so a shift of under 0.1 eV means little. Searching 47 defects again, with three times the random moves, found a state that was over 0.1 eV lower at 5 of their 154 stable charges (3%), all in oxides.", "lines": [{"line": "In 3d", "atom": "In1", "which": "part of the defect itself, on no site of In's own or sharing one", "neighbours_in_r²SCAN": "5 O at 2.05 to 2.25 Å", "Bader_charge_in_r²SCAN_e": 1.9, "against": "the mean line of In's sites in the perfect crystal", "shift_eV": {"r²SCAN": 0.69, "HSE06": 0.74, "PBEsol": 0.71}, "agreement_between_methods": "The three methods agree on the sign. They span 0.05 eV, or 7% of their mean size.", "parts_in_r²SCAN_eV": {"initial_state": 0.69, "screening": 0.0}, "alignment_and_images_included_in_r²SCAN_eV": 0.38, "reference_sites_in_r²SCAN": [{"share": 0.5, "neighbours": "6 O at 2.17 to 2.23 Å", "Bader_charge_e": 1.94, "shift_from_the_mean_eV": -0.03}, {"share": 0.5, "neighbours": "6 O at 2.15 to 2.21 Å", "Bader_charge_e": 1.94, "shift_from_the_mean_eV": 0.03}]}, {"line": "O 1s", "atom": "O4", "which": "the O whose bonds the defect changes most, or one of several such, which is on or near a site of its own, 2.1 Å from the nearest part of the defect", "neighbours_in_r²SCAN": "4 In at 2.06 to 2.19 Å", "Bader_charge_in_r²SCAN_e": -1.28, "against": "the line of O on the same kind of site in the perfect crystal", "shift_eV": {"r²SCAN": 0.68, "HSE06": 0.71, "PBEsol": 0.63}, "shift_from_the_mean_line_of_all_its_sites_eV": {"r²SCAN": 0.44, "HSE06": 0.47, "PBEsol": 0.39}, "agreement_between_methods": "The three methods agree on the sign. They span 0.08 eV, or 12% of their mean size.", "parts_in_r²SCAN_eV": {"initial_state": 0.68, "screening": 0.0}, "alignment_and_images_included_in_r²SCAN_eV": 0.38, "reference_sites_in_r²SCAN": [{"share": 0.25, "neighbours": "2 Ga at 1.88 to 2.15 Å and 2 Zn at 1.97 to 1.98 Å", "Bader_charge_e": -1.3, "shift_from_the_mean_eV": 0.07}, {"share": 0.25, "neighbours": "2 Ga at 1.89 to 1.90 Å and 2 Zn at 1.99 to 2.34 Å", "Bader_charge_e": -1.3, "shift_from_the_mean_eV": 0.27}, {"is_this_atom's": true, "share": 0.25, "neighbours": "1 Zn at 1.98 Å and 3 In at 2.15 to 2.17 Å", "Bader_charge_e": -1.28, "shift_from_the_mean_eV": -0.24}, {"share": 0.25, "neighbours": "1 Ga at 1.94 Å and 3 In at 2.21 to 2.23 Å", "Bader_charge_e": -1.3, "shift_from_the_mean_eV": -0.1}]}, {"line": "O 1s", "atom": "O6", "which": "of the O at and around the defect, the one with the largest initial-state shift, which is on or near a site of its own, 2.2 Å from the nearest part of the defect", "neighbours_in_r²SCAN": "2 Ga at 1.94 to 1.95 Å, 1 Zn at 2.07 Å and 1 In at 2.25 Å", "Bader_charge_in_r²SCAN_e": -1.3, "against": "the line of O on the same kind of site in the perfect crystal", "shift_eV": {"r²SCAN": 0.81, "HSE06": 0.84, "PBEsol": 0.77}, "shift_from_the_mean_line_of_all_its_sites_eV": {"r²SCAN": 1.08, "HSE06": 1.11, "PBEsol": 1.03}, "agreement_between_methods": "The three methods agree on the sign. They span 0.07 eV, or 9% of their mean size.", "parts_in_r²SCAN_eV": {"initial_state": 0.92, "screening": -0.11}, "alignment_and_images_included_in_r²SCAN_eV": 0.38, "reference_sites_in_r²SCAN": [{"share": 0.25, "neighbours": "2 Ga at 1.88 to 2.15 Å and 2 Zn at 1.97 to 1.98 Å", "Bader_charge_e": -1.3, "shift_from_the_mean_eV": 0.07}, {"is_this_atom's": true, "share": 0.25, "neighbours": "2 Ga at 1.89 to 1.90 Å and 2 Zn at 1.99 to 2.34 Å", "Bader_charge_e": -1.3, "shift_from_the_mean_eV": 0.27}, {"share": 0.25, "neighbours": "1 Zn at 1.98 Å and 3 In at 2.15 to 2.17 Å", "Bader_charge_e": -1.28, "shift_from_the_mean_eV": -0.24}, {"share": 0.25, "neighbours": "1 Ga at 1.94 Å and 3 In at 2.21 to 2.23 Å", "Bader_charge_e": -1.3, "shift_from_the_mean_eV": -0.1}]}], "structure_in_r²SCAN": {"shape": "One In lies on a 5-fold site of Zn, with 5 O at 2.05 to 2.25 Å.", "largest_force_eV_per_Å": 0.04, "triplet_above_the_closed_shell_at_this_structure_and_k_point_eV": 2.55, "nearest_and_most_shifted_atoms": {"columns": "atom, x, y and z (Å from the defect's middle), Bader charge (e), and initial-state shift (eV; Ga 2p, In 3d, O 1s and Zn 2p) from its own site in the perfect crystal, or for one of the defect's own atoms from its reference", "rows": ["In1 0.000 0.000 0.000 +1.90 +0.69", "O2 1.780 -0.971 0.324 -1.30 +0.63", "O3 0.049 2.028 0.323 -1.30 +0.63", "O4 -0.027 -0.015 -2.061 -1.28 +0.68", "O5 -1.777 -1.026 0.221 -1.30 +0.68", "O6 0.083 0.048 2.244 -1.30 +0.92", "Ga7 0.042 1.965 2.572 +1.92 +0.52", "Ga8 1.723 -0.945 2.573 +1.92 +0.52", "Zn9 -1.674 -0.967 2.632 +1.32 +0.54", "Ga10 3.359 0.014 0.040 +1.93 +0.37", "Zn11 1.670 -2.917 -0.054 +1.33 +0.37", "Zn12 -1.692 2.905 -0.057 +1.33 +0.37", "Ga13 1.693 2.907 0.042 +1.93 +0.37", "Ga14 -3.377 -0.008 0.014 +1.93 +0.37", "Ga15 -1.698 -2.922 0.017 +1.93 +0.36", "In16 1.672 -0.962 -3.074 +1.94 +0.33"]}, "primitive_cell_Å": ["6.6346 0.0248 0.0275", "-1.6479 2.8543 0.0000", "1.6985 0.9806 8.6074"], "supercell_matrix": [[-2, -3, 1], [0, 3, -1], [-1, -3, -1]], "nearest_image_Å": 13.2}, "run_times": ["r²SCAN relaxation in VASP, with core levels and a triplet's single point (168 atoms): 1,575 s on 16 vCPUs (Intel Xeon).", "r²SCAN relaxation of the perfect cell in VASP, with core levels (168 atoms): 1,183 s on 16 vCPUs (AMD EPYC).", "r²SCAN single point in VASP, and its Bader charges in critic2, 2 runs (168 atoms): 665 to 760 s each on 16 vCPUs (AMD EPYC, Intel Xeon).", "r²SCAN single points without a core hole and with each, in VASP, from a semilocal warm-up, 3 runs (168 atoms): 2,516 to 4,280 s each on 16 vCPUs (AMD EPYC, Intel Xeon).", "HSE06 single point without a core hole, in VASP, from a semilocal warm-up, 2 runs (168 atoms): 3,777 to 4,049 s each on 16 vCPUs (AMD EPYC).", "HSE06 single point with a core hole, in VASP, from a semilocal warm-up, 9 runs (168 atoms): 2,747 to 4,230 s each on 16 vCPUs (AMD EPYC, Intel Xeon).", "PBEsol single points without a core hole and with each, in VASP, from a semilocal warm-up, 3 runs (168 atoms): 609 to 3,202 s each on 16 vCPUs (AMD EPYC).", "PBEsol single point without a core hole, in VASP, from a semilocal warm-up (168 atoms): 293 s on 16 vCPUs (AMD EPYC)."]}